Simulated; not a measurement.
{"formula": "BaInF5", "space_group": "Immm", "property": "relaxed structure and formation energy", "method": {"name": "r²SCAN", "program": "dft", "known_error": "On oxides and halides in our tests, it missed measured formation enthalpies by 0.07 eV per atom and volumes by 1% on average. Its competing phases and elements may have used any of our builds. Put on one zero, their energies agreed within 0.13 meV per atom in nine of ten, but about one magnetic run in fifty ended in another state."}, "notes": ["A learned potential took the relaxation's first steps, and DFT finished it. No distortion of lower symmetry was looked for, except any that an order of spins or orbitals brings, so the crystal may be unstable against one.", "The hull is built from a list of measured and predicted phases of these elements, in the same method. Most of those were relaxed by a learned potential and then loosely by DFT, which in a few left the potential's cell as it was.", "A label such as F1 counts that element's sites, in the structure's order.", "The formation energy is relative to bcc Ba, tetragonal In and F₂ molecules.", "The gap of a halide in r²SCAN is typically 25 to 35% too narrow, by our tests."], "values": {"formation_energy_eV_per_atom": -3.372, "energy_above_hull_meV_per_atom": 81, "cohesive_energy_eV_per_atom": 4.63, "band_gap_eV": 5.94, "gap_is_direct": false, "least_direct_gap_eV": 6.17, "density_g_per_cm3": 4.09, "volume_Å3_per_atom": 20.16, "magnetic_order": "none", "dimensions_of_bonding": 3, "is_polar": false, "nearest_neighbours_Å": {"In–F": 2.03, "Ba–F": 2.53}, "neighbours": {"Ba": "6 F (2 at 2.53 and 4 at 2.63 Å) [BaF₆ octahedron, angles 71 to 109°]", "In": "6 F (2 at 2.03, 2 at 2.09 and 2 at 2.14 Å) [InF₆ octahedron]", "F1": "2 In at 2.14 Å (180° apart)", "F2": "1 In at 2.09 Å and 2 Ba at 2.63 Å", "F3": "1 In at 2.03 Å and 1 Ba at 2.53 Å"}, "lowest_mixture_of_other_formulas": [{"formula": "Ba3In2F12", "space_group": "P4/mbm", "share_of_atoms": 0.607, "formation_energy_eV_per_atom": -3.603, "structure_is_from": "the Materials Project"}, {"formula": "BaIn2F8", "space_group": "C2/m", "share_of_atoms": 0.393, "formation_energy_eV_per_atom": -3.22, "structure_is_from": "Alexandria"}], "energy_above_that_mixture_meV_per_atom": 81}, "structure": {"cell": {"a": 4.28, "b": 7.23, "c": 9.12}, "sites": [["Ba", "2a", 0, 0, 0], ["In", "2c", 0.5, 0.5, 0], ["F", "2d", 0.5, 0, 0.5], ["F", "4h", 0, 0.2887, 0.5], ["F", "4i", 0, 0, 0.2775]], "relaxed_in": "r²SCAN", "before_relaxation": {"source": "a calculated one from the Alexandria database", "space_group": "Immm", "cell": {"a": 4.34, "b": 7.347, "c": 9.218}, "sites": [["Ba", "2a", 0, 0, 0], ["In", "2c", 0.5, 0.5, 0], ["F", "2d", 0.5, 0, 0.5], ["F", "4h", 0, 0.2889, 0.5], ["F", "4i", 0, 0, 0.2773]]}}, "notes_on_the_results": {"notes": ["Through its 6 F, Ba shares edges with 2 Ba, and corners with 6 In. Through its 6 F, In shares corners with 6 Ba and 2 In (In–F–In 180°).", "Another structure of this formula, one from the Materials Project in space group P2_1/c, lies 60 meV per atom below the crystal. That structure has a formation energy of −3.432 eV per atom and 16.2 Å³ per atom, and is listed with 56 atoms in its primitive cell. On its own mesh of k-points, that structure's gap is 5.8 eV in r²SCAN.", "No moments survive from a start with parallel spins.", "The band gap is indirect, from the zone-boundary point k = (0.5, 0, 0.5) to Γ. The least direct gap lies at Γ. Here k is in the reciprocal axes of the conventional cell."]}, "run_times": {"relaxation_and_ground_state": ["The learned potential PET-MAD, first guess at the structure, which DFT may not use (7 atoms): 13 s on 4 vCPUs (AMD EPYC).", "r²SCAN single point, 2 runs (7 atoms): 9 s (288 k-points) and 10 s (72 k-points, spin-polarised) on 4 vCPUs (AMD EPYC).", "r²SCAN relaxation (7 atoms, 72 k-points, 5 steps): 12 s on 4 vCPUs (AMD EPYC).", "r²SCAN single point with band energies, 2 runs (7 atoms, 72 k-points): 8 s (bands at 21 k-points) and 12 s (bands at 77 k-points) on 4 vCPUs (AMD EPYC).", "Together these used 4.3 vCPU-minutes."]}}